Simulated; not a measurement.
{"formula": "Pd2Ge", "space_group": "P-62m", "property": "relaxed structure and ground state", "method": {"name": "MS2", "program": "VASP 6.6.1", "in_general": "The crystal is relaxed with density functional theory in VASP, a plane-wave PAW code, using MS2, a meta-GGA functional, with spin. DFT starts from a learned potential's guess (PET-MAD or PET-OMat) where that lies near the starting structure, and from the starting structure too where the guess goes far. A few collinear magnetic orders are tried wherever a moment survives, and the relaxation keeps the starting symmetry unless such an order lowers it. All this is at 0 K, for perfectly ordered crystals, without zero-point energy, spin–orbit coupling, a Hubbard U or long-range dispersion forces. VASP gives the energies, forces and stresses, and our own optimiser moves the atoms and the cell, with the stress corrected for the finite cutoff. In our tests, runs on one structure settled in states up to 0.17 eV per atom apart, and volumes were up to 8% too small."}, "structure": {"cell": {"a": 6.685, "c": 3.411}, "sites": [["Pd", "3f", 0.3917, 0, 0], ["Pd", "3g", 0.7306, 0, 0.5], ["Ge", "1a", 0, 0, 0], ["Ge", "2d", "1/3", "2/3", 0.5]], "relaxed_in": "MS2", "starting_structure": "a calculated one from the Materials Project", "before_relaxation": {"space_group": "P-62m", "cell": {"a": 6.693, "c": 3.498}, "sites": [["Pd", "3f", 0.3936, 0, 0], ["Pd", "3g", 0.7334, 0, 0.5], ["Ge", "1a", 0, 0, 0], ["Ge", "2d", "1/3", "2/3", 0.5]]}}, "values": {"volume_Å3_per_atom": 14.67, "density_g_per_cm3": 10.77, "formation_energy_eV_per_atom": -0.597, "band_gap_eV": 0.0, "magnetic_order": "none"}, "notes_on_the_results": {"notes": ["Relaxed Pd₂Ge: space group P-62m, 9 atoms in the primitive cell, 14.67 Å³ per atom, 10.77 g/cm³", "Neighbours: Pd1 has 5 Ge (1 at 2.62 and 4 at 2.68 Å) and 6 Pd (2 at 2.84 and 4 at 2.88 Å). Pd2 has 4 Ge (2 at 2.47 and 2 at 2.48 Å) and 6 Pd (2 at 2.84 and 4 at 2.88 Å). Ge1 has 9 Pd (6 at 2.48 and 3 at 2.62 Å) [tricapped trigonal prism]. Ge2 has 9 Pd (3 at 2.47 and 6 at 2.68 Å). The shortest Ge–Ge distance is 3.41 Å.", "Formation energy: −0.597 eV per atom, from fcc Pd (space group Fm-3m, ferromagnetic in MS2, unlike the real metal) and Ge (space group Fd-3m).", "Magnetism: no moments. No lower state came from starting with parallel spins.", "Band gap (MS2): none, so it is a metal. Its electrons could fill whole bands, but these overlap the next by at least 1.88 eV. The density of states at the Fermi level, averaged over about 0.1 eV, is 0.20 per eV per atom."]}, "run_times": {"this_calculation": ["VASP, MS2 single point, 4 runs (9 atoms): from 3.8 min (45 k-points, spin-polarised, light settings) to 7.1 min (225 k-points, light settings) on 4 vCPUs (AMD EPYC), summing to 23 min.", "The learned potential PET-OMat, finite-difference Hessian to precondition DFT's relaxation, 2 runs (9 atoms): 8 to 15 s each on 4 vCPUs.", "VASP, MS2 relaxation, 2 runs (9 atoms): 6.5 min (225 k-points, 4 steps) and 7.1 min (432 k-points, 3 steps) on 16 vCPUs.", "VASP, MS2 single point with band energies (9 atoms, 432 k-points, bands at 98 k-points): 5.4 min on 16 vCPUs (AMD EPYC).", "Together these used 6.6 vCPU-hours."]}}